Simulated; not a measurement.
{"formula": "Cs2OsCl6", "space_group": "I4/mmm", "property": "magnetic ground state among collinear orders", "method": {"name": "r²SCAN+rVV10", "program": "dft", "known_error": "On insulators without a U in our tests, it told rightly whether a magnet has a net moment or is an antiferromagnet in 124 of 135, missed measured ordered moments by 0.4 μB on average, and gave an order to 9 of 22 that really have none. Its competing phases and elements may have used any of our builds. Put on one zero, their energies agreed within 0.13 meV per atom in nine of ten, but about one magnetic run in fifty ended in another state."}, "notes": ["The moments are spins alone, and a site's is that within a sphere whose radius is about 0.4 of its atom's shortest bond. That holds only a third to three quarters of a 4d or 5d ion's spin.", "A label such as Cl1 counts that element's sites, in the structure's order.", "The values with spin–orbit coupling rest on a further run, with no atom moved and the spins started along c. All the others leave it out.", "Without a U, the gap in r²SCAN+rVV10 of a compound with moments on an open d shell can be several times too narrow.", "The magnetic orders were compared without spin–orbit coupling, which is strong on Os, and can change which is lowest."], "caution": "Some of these results are doubtful; see the notes after them.", "structure": {"cell": {"a": 7.111, "c": 10.281}, "sites": [["Cs", "4d", 0, 0.5, 0.25], ["Os", "2a", 0, 0, 0], ["Cl", "4e", 0, 0, 0.2296], ["Cl", "8h", 0.2326, 0.2326, 0]], "relaxed_in": "r²SCAN+rVV10", "starting_structure": "a calculated one from the Open Quantum Materials Database"}, "values": {"magnetic_order": "antiferromagnetic", "kind_of_order_is_decided_in_this_method": true, "net_moment_μB_per_formula_unit": 0.0, "site_moments_μB": {"Os": [1.2, -1.2], "Cl1": [0.03, -0.03], "Cl2": [0.05, -0.05]}, "with_spin_orbit": {"sizes_of_spin_moments_μB": {"Os": 1.12}}, "without_it_on_the_same_k_points": {"sizes_of_spin_moments_μB": {"Os": 1.2}}, "list_of_orders_from_another_structure_or_filling": [{"order": "the ground state's order (spins opposed in 3/4 of the Os–Os pairs at 7.12 Å and half at 7.16 Å)", "energy_meV_per_magnetic_atom": -82}, {"order": "spins opposed in half of the Os–Os pairs at 7.12 Å and half at 7.16 Å", "energy_meV_per_magnetic_atom": -81}, {"order": "spins opposed in all of the Os–Os pairs at 7.12 Å and half at 7.16 Å", "energy_meV_per_magnetic_atom": -53}, {"order": "spins opposed in half of the Os–Os pairs at 7.12 Å and 3/4 at 7.16 Å", "energy_meV_per_magnetic_atom": -51}, {"order": "parallel spins", "energy_meV_per_magnetic_atom": 0}]}, "ground_state": {"method": "r²SCAN+rVV10", "program": "dft", "energy_above_hull_meV_per_atom": 0}, "notes_on_the_results": {"notes": ["By their coarse meshes of k-points, the list's energies can be several meV off.", "Spins are opposed in 3/4 of the Os–Os pairs at 7.11 Å and in half at 7.19 Å. With its spins parallel, the net moment is 2.00 μB per formula unit, which counts the spin outside the spheres too.", "This is the lowest state found from nine collinear starts. The list's distances and energies, per Os, are from rougher runs with fewer k-points, on the structure to which parallel spins first relaxed. With the two compared states relaxed and with the full k-points, this state lies 2.9 meV per Os below parallel spins. The list leaves out further states, from −28 up. In the list, the state at 0 is a metal.", "Parallel spins gain 82 meV per Os on leaving the crystal's symmetry, under which the electrons share a degenerate level's orbitals equally. That comes from filling some of those orbitals rather than others, together with the distortion, and mostly from the filling if the atoms hardly move. The comparison of the orders allows for it.", "The list is from before parallel spins gained 82 meV per Os, so its differences hold much of that gain, and aren't couplings of the spins.", "By the formula's charges, its Os has four 5d electrons, and in an octahedron spin–orbit coupling usually leaves such an ion with no moment (J = 0). So the real crystal may well have no moments on Os, and no order of them. In our tests K₂OsBr₆ and Ba₂YIrO₆ kept their moments even with the coupling, though both are really non-magnetic (Warzanowski et al., doi:10.1103/PhysRevB.108.125120, 2023; and Hammerath et al., arXiv:1707.06027, 2017)."]}}